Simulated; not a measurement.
{"formula": "TlUTiTe5", "space_group": "Pmma", "property": "magnetic ground state among collinear orders", "method": {"name": "r²SCAN+rVV10", "program": "dft", "known_error": "On compounds of Ce, Yb and the actinides in our tests, it told rightly whether a magnet has a net moment or is an antiferromagnet in 29 of 41, and gave moments to 30 of 43 that have no magnetic order. Its competing phases and elements may have used any of our builds. Put on one zero, their energies agreed within 0.13 meV per atom in nine of ten, but about one magnetic run in fifty ended in another state."}, "notes": ["The moments are spins alone, and a site's is that within a sphere whose radius is about 0.4 of its atom's shortest bond.", "A label such as Te1 counts that element's sites, in the structure's order.", "The values with spin–orbit coupling rest on a further run, with no atom moved and the spins started along c. All the others leave it out. A small change in an actinide's spin doesn't show that the coupling matters little.", "A partly filled 5f shell has several states in r²SCAN, and a calculation can end in one that is up to 0.1 eV per atom above the lowest, with another gap and another ranking of the magnetic orders. In our tests, r²SCAN's volumes for metals with moments on uranium ran from 4% too small to 7% too large.", "The moments on uranium are the spins alone, without the orbital moment, which opposes the spin and is usually as large or larger. The real moments on uranium, and their order, may be quite different, and in many such metals they vanish.", "DFT can miss strong correlation in the 5f bands of uranium, so the real states at the Fermi level may be quite different.", "r²SCAN+rVV10 can give a metal moments that are too large, or that the real one lacks, and can choose the wrong order."], "caution": "Some of these results are doubtful; see the notes after them.", "values": {"magnetic_order": "antiferromagnetic", "kind_of_order_is_decided_in_this_method": false, "net_moment_μB_per_formula_unit": 0.0, "site_moments_μB": {"U": [2.26, -2.26], "Ti": [0.29, -0.29], "Te1": [0.07, -0.07], "Te2": [0.05, -0.05], "Te3": [0.08, -0.08]}, "with_spin_orbit": {"sizes_of_spin_moments_μB": {"U": 2.03, "Ti": 0.3}}, "without_it_on_the_same_k_points": {"sizes_of_spin_moments_μB": {"U": 2.21, "Ti": 0.28}}, "list_of_orders": [{"order": "the ground state's order (spins opposed in none of the U–U pairs at 4.74 Å, none at 6.07 Å, none at 7.34 Å and all at 8.10 Å)", "energy_meV_per_magnetic_atom": -4.1}, {"order": "parallel spins", "energy_meV_per_magnetic_atom": 0}, {"order": "spins opposed in all of the U–U pairs at 4.74 Å, none at 6.07 Å, none at 7.34 Å and all at 8.10 Å", "energy_meV_per_magnetic_atom": 4.9}, {"order": "spins opposed in 1/4 of the U–U pairs at 4.74 Å, half at 6.07 Å, 1/4 at 7.34 Å and all at 8.10 Å", "energy_meV_per_magnetic_atom": 23}, {"order": "spins opposed in half of the U–U pairs at 4.74 Å, all at 6.07 Å, half at 7.34 Å and all at 8.10 Å", "energy_meV_per_magnetic_atom": 54}]}, "structure": {"cell": {"a": 6.106, "b": 8.083, "c": 10.27}, "sites": [["Tl", "2e", 0.25, 0, 0.2468], ["U", "2f", 0.25, 0.5, 0.6742], ["Ti", "2b", 0, 0.5, 0], ["Te", "2f", 0.25, 0.5, 0.2256], ["Te", "4h", 0, 0.2382, 0.5], ["Te", "4k", 0.25, 0.2445, 0.8948]], "relaxed_in": "r²SCAN+rVV10", "starting_structure": "a calculated one, made by putting other elements into a structure from the Materials Project or the Crystallography Open Database and relaxing it with the learned potential PET-OMat"}, "ground_state": {"method": "r²SCAN+rVV10", "program": "dft", "energy_above_hull_meV_per_atom": 34}, "notes_on_the_results": {"notes": ["By their coarse meshes of k-points, the list's energies can be several meV off.", "The magnetic order is undecided, since the lowest states are too close to rank with confidence. One of them has a net moment of 2.3 μB per formula unit, and the values are for another. Spins are parallel out to 7.35 Å, and opposed in all of the U–U pairs at 8.08 Å and in all at 9.35 Å. The spins form alternating (010) layers, 8.1 Å apart. The pairs that Te bridges at over 140° are Ti–Te–U at 5.67 Å (142°), all parallel; and U–Te–U at 6.11 Å (143°), all parallel.", "This is the lowest state found from 13 collinear starts. The list's distances and energies, per U, are from rougher runs with fewer k-points, on the structure relaxed from parallel spins. With the two compared states relaxed and with the full k-points, this state lies 3.0 meV per U below parallel spins. The list leaves out further states, from +55 up."]}}